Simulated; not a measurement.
{"formula": "GeS2", "space_group": "I4_1/acd", "property": "point defect", "of": {"defect": "O on S's site", "site": ["S", "32g", 0.0307, 0.0136, 0.8759]}, "method": {"name": "r²SCAN+rVV10 supercell at one k-point, searched from several starting structures in PBEsol, corrected for its size, and set against HSE06's band edges", "program": "VASP 6.6.1, with our DFT code for the band edges and the permittivity, and pydefect 0.10.1 for the correction", "known_error": "This sort of defect wasn't checked systematically, but donors' levels deeper than 0.1 eV were 0.4 eV from measured ones on average, and anion vacancies' 0.6 eV, and localised holes were up to 0.8 eV too deep; formation energies were 0.5 eV off for Schottky and Frenkel pairs, nearly all in halides, and a like calculation of neutral oxygen vacancies was 0.8 eV off."}, "notes": ["Charges from +2 to −2 were calculated, in a supercell of 48 atoms whose images lie 11.0 Å apart. There, at one mean-value k-point, away from Γ, VASP relaxed 20 defect structures with PBEsol, and then, with r²SCAN+rVV10, the best at each charge that the defect held. A relaxation stops, often at its first step in the second functional, once it is predicted to gain under 4 meV more in the first or 8 meV in the second, and that gain is counted. One that runs out of steps may have up to 50 meV left. The size correction (after Kumagai and Oba) uses a static permittivity of 6.4 to 6.8 by axis. Of three sites it is on the one that is lowest at a charge of 0, by 0.03 and 0.05 eV in PBEsol. Its other charges were started only there, and on another site its levels may differ.", "O₂ is taken as no richer than at 1000 K and 1 bar, and all else is at 0 K.", "The remaining notes are on the crystal's structure and ground state.", "The gap in r²SCAN+rVV10 is typically 20 to 30% too narrow, by our tests."], "caution": "Some of these results are doubtful; see the notes after them.", "values": {"host_band_gap_eV": 3.36, "stable_charges": [1, 0], "further_charges_may_be_stable": true, "transition_levels": [{"charges": "+1/0", "above_valence_band_eV": 0.06, "below_conduction_band_eV": 3.3, "kind": "hole localised at the defect"}], "formation_energy_with_fermi_level_at_valence_band_top_eV": {"+1": 0.47, "0": 0.52}, "formation_energy_with_fermi_level_in_mid_gap_eV": 0.52, "growth_for_these_energies": {"favours_the_defect": "most", "chemical_potentials_from_elements_at_0_K_eV": {"O": -2.85, "S": -0.6}, "in_equilibrium_with": ["solid GeO₂ from the Materials Project"]}, "unpaired_electrons": {"+1": 1, "0": 0}}, "structure": {"origin_choice": 2, "cell": {"a": 11.046, "c": 18.837}, "sites": [["Ge", "32g", 0.0943, 0.1247, 0.3109], ["S", "16d", 0, 0.25, 0.0137], ["S", "16e", 0.2125, 0, 0.25], ["S", "32g", 0.0307, 0.0136, 0.8759]], "relaxed_in": "r²SCAN+rVV10", "starting_structure": "a calculated one from the Materials Project"}, "ground_state": {"method": "r²SCAN+rVV10", "program": "our DFT code", "energy_above_hull_meV_per_atom": 0, "magnetic_order": "none"}, "notes_on_the_results": {"notes": ["Aligned by the mean electrostatic potential, HSE06's valence-band top lies 0.47 eV below r²SCAN+rVV10's, and its conduction-band bottom 0.31 eV above r²SCAN+rVV10's, whose gap is 2.58 eV with the supercell's settings. Unless it is said below, a deep level stays put while those edges move, so its depth changes by that edge's shift.", "At the level (+1/0) the hole is localised on a pair of S that were 3.89 Å apart. Its energy is taken from the orbital that it empties, in the distorted cell with that orbital filled, since r²SCAN would spread it out, and moves with the valence-band top from r²SCAN to HSE06.", "At a charge of 0, it has 2 Ge at 1.81 Å, where S had 2 Ge at 2.22 Å, and lies 0.6 Å off the site. At a charge of −2, it has 2 Ge at 1.80 Å, where S had 2 Ge at 2.22 Å, and lies 0.6 Å off the site. At a charge of +1 the defect has the localised hole. It is shared by two S, which close from 3.89 to 3.41 Å and hold 48% and 23% of its orbital.", "The following capture's numbers are only for information, and aren't settled, since the energy of one of its two charges isn't. At a charge of −2 the defect can capture a hole from the valence-band top, which frees 2.90 eV. The atoms then move, by 6.7 amu^½ Å in mass-weighted distance, and give 0.88 eV to phonons, so the emission peaks at 2.02 eV. Of that relaxation, 0.06 eV is the correction for the cell's size, mostly for the ions' polarisation beyond it. The motion and its forces are only those within the cell. By the forces that set off that motion, the phonons' mean energy is 23 meV, and so the Huang–Rhys factor is 38. That makes the band 0.33 eV wide at half its height in the cold, and 0.52 eV at 300 K. The two states' parabolas cross 1.2 eV up, which is the classical barrier to capture without light. Any error in HSE06's gap passes into these energies. This capture is at the level (−1/−2), 2.90 eV above the valence-band top and 0.46 eV below the conduction-band bottom. That isn't among the levels above, since the state at a charge of −1 misses being stable by 0.36 eV where it comes nearest. In that state, with one unpaired electron and 58% of the atoms' spin on two Ge and three S, it has 2 Ge at 1.80 Å, where S had 2 Ge at 2.22 Å, and lies 0.7 Å off the site. Stiff modes rule the phonons' mean energy, so the Huang–Rhys factor is a lower bound. In our tests in GaN, this method's emission peaks were 0.15 to 0.9 eV too low.", "The last two electrons at a charge of −2 were also put into the perfect crystal, with their distortion, and relaxed as the defect was. Their level there is 3.31 eV above the valence-band top. The defect's own level can't be set directly against that, since its size correction puts the whole charge at the guest. With the guest and the pair corrected as two point charges instead, the defect binds each electron about as deeply as the perfect crystal does. The crystal may also hold a deeper pair of another kind, which wasn't sought.", "At a charge of −2 the last two electrons are bound hardly more deeply, if at all, than a pair that the perfect crystal holds by itself. So they may well be the host's, and that charge isn't counted. Whether a charge more negative than 0 is stable isn't known, since that turns on an energy that this method can't give.", "These numbers aren't settled, and are only for information. With the Fermi level at the valence-band top, the formation energy came out at 4.14 eV at a charge of −1 and 7.04 eV at −2. Counted from the valence-band top, the runs put the level (0/−2) at 3.26 eV.", "The level (+1/0) lies so near the valence-band top that the charge +1 may not be stable. An electron that might trap itself beside it wasn't sought. Only the nearest neighbours are listed, so longer bonds may be left out. HSE06 often makes so wide a gap too narrow, by a few tenths of an eV or, in the widest, by over 2 eV, so levels may lie further from one edge or both than is given, and one just inside the true gap may be missed. The edges' error also passes into the formation energies of charged states, and of those with a shallow or localised carrier.", "Another form of this crystal is 2 meV per atom lower, so this one may be unstable to a distortion that this supercell can't hold.", "At one or more charges, the potentials at the distant atoms, on which the correction for the supercell's size is aligned, disagree among themselves. So that correction is unusually uncertain there, and the values that it's likeliest to spoil aren't given."]}, "run_times": {"this_property": ["Our DFT code, r²SCAN single point (48 atoms, 2×2×2 k-mesh): 22 s on 4 vCPUs (AMD EPYC).", "Our DFT code, r²SCAN single point (48 atoms, 32 k-points): 20 s on 16 vCPUs (AMD EPYC).", "Our DFT code, r²SCAN single point with band energies, 4 runs (48 atoms): from 15 s (16 k-points, bands at 4 k-points) to 40 s (2×2×2 k-mesh, bands at 31 k-points) on 16 vCPUs (AMD EPYC), summing to 99 s.", "Our DFT code, HSE06 single point with band energies (48 atoms, 9 k-points, bands at 2 k-points): 3.8 min on 32 vCPUs (AMD EPYC).", "Our DFT code, r²SCAN DFPT Γ-point phonons, permittivity and Born charges with their ground state (48 atoms, 16 k-points, further k-points of its own for the field's response): 4.5 min on 16 vCPUs (AMD EPYC).", "pydefect, finite-size charge corrections, 30 runs: 2 to 4 s each on 4 vCPUs, summing to 76 s.", "Its runs, timed or not, include those on the perfect crystal, and any on an element, but not those behind its hull of competing phases."]}}